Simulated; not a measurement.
{"formula": "Sn3(PO4)2", "space_group": "P2_1/c", "property": "relaxed structure and formation energy", "method": {"name": "r²SCAN", "program": "dft", "known_error": "On oxides and halides in our tests, it missed measured formation enthalpies by 0.07 eV per atom and volumes by 1% on average. Its competing phases and elements may have used one too. Put on one zero, their energies agreed within 0.13 meV per atom in nine of ten, but about one magnetic run in fifty ended in another state."}, "notes": ["A learned potential took the relaxation's first steps, and DFT finished it. No distortion of lower symmetry was looked for, except any that an order of spins or orbitals brings, so the crystal may be unstable against one.", "The values with spin–orbit coupling rest on a further run, with no atom moved. All the others leave it out.", "The hull is built from a list of measured and predicted phases of these elements, in the same method. Most of those were relaxed by a learned potential and then loosely by DFT, which in a few left the potential's cell as it was.", "A label such as Sn1 counts that element's sites, in the structure's order.", "The formation energy is relative to grey Sn, black P (measured enthalpies usually start from red P or else from white P, which lies higher) and O₂ molecules.", "The gap in r²SCAN is typically 20 to 30% too narrow, by our tests."], "structure": {"cell": {"a": 11.161, "b": 4.864, "c": 16.607, "beta": 93.48}, "sites": [["Sn", "4e", 0.0242, 0.2188, 0.3654], ["Sn", "4e", 0.3021, 0.7535, 0.7849], ["Sn", "4e", 0.3563, 0.1278, 0.5368], ["P", "4e", 0.1493, 0.694, 0.4753], ["P", "4e", 0.4775, 0.2197, 0.8515], ["O", "4e", 0.0529, 0.6722, 0.9178], ["O", "4e", 0.1241, 0.7353, 0.5644], ["O", "4e", 0.1505, 0.1165, 0.9542], ["O", "4e", 0.2751, 0.6872, 0.9623], ["O", "4e", 0.3713, 0.1473, 0.3031], ["O", "4e", 0.4, 0.7053, 0.179], ["O", "4e", 0.4556, 0.5917, 0.3513], ["O", "4e", 0.4858, 0.1703, 0.4403]], "relaxed_in": "r²SCAN", "before_relaxation": {"source": "a measured one from the Crystallography Open Database", "space_group": "P2_1/c", "cell": {"a": 11.092, "b": 4.83, "c": 16.405, "beta": 94.28}, "sites": [["Sn", "4e", 0.021, 0.2205, 0.3638], ["Sn", "4e", 0.3005, 0.7447, 0.7833], ["Sn", "4e", 0.3561, 0.1298, 0.5388], ["P", "4e", 0.1485, 0.6949, 0.4742], ["P", "4e", 0.4761, 0.2109, 0.852], ["O", "4e", 0.0524, 0.674, 0.9148], ["O", "4e", 0.1239, 0.7374, 0.5636], ["O", "4e", 0.1495, 0.1194, 0.9539], ["O", "4e", 0.2753, 0.6887, 0.961], ["O", "4e", 0.3705, 0.161, 0.3021], ["O", "4e", 0.4005, 0.7146, 0.1788], ["O", "4e", 0.4558, 0.6033, 0.3519], ["O", "4e", 0.4844, 0.1778, 0.4408]]}}, "values": {"formation_energy_eV_per_atom": -1.993, "energy_above_hull_meV_per_atom": 0, "cohesive_energy_eV_per_atom": 5.01, "band_gap_eV": 3.75, "gap_is_direct": false, "least_direct_gap_eV": 4.02, "density_g_per_cm3": 4.03, "volume_Å3_per_atom": 17.3, "magnetic_order": "none", "formation_energy_with_spin_orbit_eV_per_atom": -1.987, "band_gap_with_spin_orbit_eV": 3.74, "least_direct_gap_with_spin_orbit_eV": 4.0, "dimensions_of_bonding": 3, "is_polar": false, "nearest_neighbours_Å": {"P–O": 1.53, "Sn–O": 2.09}, "neighbours": {"Sn1 and Sn2": "3 O at 2.09 to 2.14 Å [SnO₃ trigonal pyramid]", "Sn3": "5 O (3 at 2.14 to 2.30 and 2 at 2.88 Å) [distorted SnO₃ trigonal pyramid; 1 more O at 3.04 Å]", "P1 and P2": "4 O at 1.53 to 1.57 Å", "O1, O2, O4, O5 and O7": "1 P at 1.53 to 1.55 Å and 1 Sn at 2.09 to 2.14 Å (P–O–Sn 118 to 138°)", "O3 and O6": "1 P at 1.53 to 1.55 Å and 2 Sn (1 at 2.13 to 2.14 and 1 at 2.88 Å)", "O8": "1 P at 1.57 Å and 2 Sn at 2.23 and 2.30 Å"}, "shortest_distances_of_other_pairs_Å": {"Sn–P": 3.15, "Sn–Sn": 3.72}, "lowest_mixture_of_other_formulas": [{"formula": "Sn4O(PO4)2", "space_group": "P2_1/c", "share_of_atoms": 0.577, "formation_energy_eV_per_atom": -1.912, "structure_is_from": "the Materials Project"}, {"formula": "Sn2P2O7", "space_group": "P-1", "share_of_atoms": 0.423, "formation_energy_eV_per_atom": -2.061, "structure_is_from": "the Materials Project"}], "energy_above_that_mixture_meV_per_atom": -18}, "measured": ["Measured at an unlisted temperature: a = 11.092 Å, b = 4.830 Å, c = 16.405 Å and β = 94.28° (Mathew et al., Acta Crystallographica B 33, 1812, 1977; COD 2106762). The relaxed volume is 2.7% larger. In the measured cell, the relaxed fractional coordinates put every atom within 0.07 Å of its measured place.", "Measured on Sn3(PO4)2 (amorphous): density 3.823 g/cm³ (290 K).", "Measured: volume 16.85 Å³/atom (diffraction)."], "notes_on_the_results": {"notes": ["Through their 3 O, Sn1 and Sn2 each share corners with 1 Sn (Sn–O–Sn 130 to 131°) and 3 P. Through its 5 O, Sn3 shares edges with 1 Sn and 1 P, and corners with 2 Sn (Sn–O–Sn 130 to 131°) and 3 P. Through its 4 O, P1 shares corners with 5 Sn. Through its 4 O, P2 shares an edge with 1 Sn, and corners with 4 Sn.", "An estimate puts this formula's other structure higher. It rests on a stored DFT result in the DFT code's r²SCAN+rVV10, shifted by a fit to the scale of the DFT code's r²SCAN. Only the shift depends on a structure that a learned potential relaxed. The nearest is in space group C2/c, and is estimated to lie about 20 meV per atom higher.", "The relaxed crystal is itself among the listed phases, one from the Materials Project, and the Materials Project or the COD lists a sample in its space group.", "No moments survive from a start with parallel spins.", "The band gap is indirect, from a point near k = (0.22, 0, 0) to a point near k = (0.48, 0.41, 0). The least direct gap lies at a point near k = (0.5, 0.37, 0). Here k is in the reciprocal axes of the conventional cell."]}, "run_times": {"relaxation_and_ground_state": ["The learned potential PET-MAD, first guess at the structure, which DFT may not use (52 atoms): 23 s on 4 vCPUs (AMD EPYC).", "r²SCAN single point, 2 runs (52 atoms): 16 s (12 k-points, spin-polarised) and 31 s (48 k-points) on 16 vCPUs (AMD EPYC).", "r²SCAN single point (52 atoms, 8 k-points): 27 s on 4 vCPUs (AMD EPYC).", "r²SCAN relaxation (52 atoms, 12 k-points, 6 steps): 29 s on 16 vCPUs (AMD EPYC).", "r²SCAN single point with band energies, 3 runs (52 atoms, 12 k-points): from 32 s (bands at 40 k-points) to 69 s (bands at 47 k-points) on 16 vCPUs, summing to 2.5 min.", "r²SCAN+SOC single point with band energies (52 atoms, 8 k-points, bands at 15 k-points): 68 s on 16 vCPUs (AMD EPYC).", "Together these used 82 vCPU-minutes."]}}